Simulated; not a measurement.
{"formula": "Cs2CePuSe4", "space_group": "P2/m", "property": "band gap", "method": {"name": "HSE06, without phonons or spin–orbit coupling", "program": "dft", "known_error": "We have no test on such magnets, and in our tests on four magnetic dioxides of actinides HSE06 missed the measured gap by 0.3 eV on average."}, "notes": ["Whether the gap is direct is judged in the zone of the magnetic cell, which is 4 times as large as the crystal's primitive cell and folds its bands.", "Spin–orbit coupling, which is left out, splits a partly filled f shell, and may change this gap markedly.", "The remaining notes are on the crystal's structure and ground state.", "r²SCAN leaves the 4f electron of trivalent Ce at the Fermi level, which can make an insulator a metal. A partly filled 4f shell has several states in r²SCAN, and a calculation can end in one that is up to 0.1 eV per atom above the lowest.", "A partly filled 5f shell has several states in r²SCAN, and a calculation can end in one that is up to 0.1 eV per atom above the lowest, with another gap and another ranking of the magnetic orders.", "r²SCAN puts the filled 5f levels of plutonium too high and the empty ones too low, so the real gap may be much wider than r²SCAN's.", "r²SCAN+rVV10 can choose the wrong magnetic order, or give one to a crystal that really has none."], "caution": "The crystal's structure or ground state is in some doubt; see the notes after the results.", "structure": {"cell": {"a": 7.589, "b": 4.364, "c": 8.673, "beta": 106.98}, "sites": [["Cs", "1a", 0, 0, 0], ["Cs", "1e", 0.5, 0.5, 0], ["Ce", "1f", 0, 0.5, 0.5], ["Pu", "1g", 0.5, 0, 0.5], ["Se", "2m", 0.2336, 0, 0.691], ["Se", "2n", 0.2738, 0.5, 0.3114]], "relaxed_in": "r²SCAN+rVV10", "starting_structure": "a calculated one from the Alexandria database"}, "values": {"band_gap_eV": 2.45, "gap_type": "indirect, but nearly direct", "least_direct_gap_eV": 2.47, "band_gap_with_spin_orbit_eV": null}, "ground_state": {"method": "r²SCAN+rVV10", "program": "dft", "energy_above_hull_meV_per_atom": 2, "band_gap_eV": 0.4, "band_gap_with_spin_orbit_eV": 0.49, "magnetic_order": "antiferromagnetic"}, "notes_on_the_results": {"notes": ["HSE06 with spin–orbit coupling isn't set up here for magnets. The change that the coupling makes in r²SCAN+rVV10 would leave a gap of 2.53 eV, but what it does to this partly filled shell there needn't hold in HSE06.", "The remaining notes are on the crystal's structure and ground state.", "The ground state's moments on plutonium are the spins alone, without the orbital moments that spin–orbit coupling brings. The real moments on plutonium, and their order, may be quite different, or they may vanish.", "The ground state's band edges weren't searched for again with spin–orbit coupling, so its gap with that may be too wide."]}, "run_times": {"this_property": ["HSE06 single point with band energies, with its SCF unconverged, 2 runs (32 atoms, 4 k-points, bands at 6 k-points, spin-polarised): 5.5 to 14 min each on 32 vCPUs (Intel Xeon).", "PBEsol+U single point, with its SCF unconverged, 2 runs (32 atoms, 4 k-points, spin-polarised): 8.8 to 15 min each on 4 vCPUs (Intel Xeon).", "PBEsol+U single point (32 atoms, 4 k-points, spin-polarised): 8.8 min on 16 vCPUs (Intel Xeon).", "PBEsol+U single point (32 atoms, 4 k-points, spin-polarised): 3.3 min on 4 vCPUs (Intel Xeon).", "PBEsol+U search for the lowest filling of the orbitals (32 atoms, 4 k-points, spin-polarised, light settings): 3.1 min on 16 vCPUs (AMD EPYC).", "HSE06 single point with band energies (32 atoms, 4 k-points, bands at 6 k-points, spin-polarised): 57 min on 32 vCPUs (Intel Xeon).", "Together these used 46 vCPU-hours."]}}